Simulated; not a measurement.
{"formula": "ZnGa6Al2", "space_group": "P-6m2", "property": "optical response and colour of a metal", "method": {"name": "r²SCAN", "program": "dft", "known_error": "In our tests on 21 metals, its reflectance near 633 nm missed the measured one by 4 percentage points in the median, but by 19 to 28 in copper, TiN and AuAl₂, and in an earlier test by 38 in VN."}, "notes": ["The spectrum is that of independent particles, without local fields or spin–orbit coupling. The free electrons' damping isn't calculated, but taken as 0.1 eV. The transitions between bands are smeared by 0.1 eV, and their lifetimes, which would smooth peaks and dips, are left out.", "A reflectance is a flat surface's at normal incidence, and the colour is that of its mirror reflection in daylight. They and ε are means over polarisations. The film is free-standing and has that mean ε, and the sunlight is AM1.5G. The sphere is far smaller than the wavelength, and a value for a range is a mean over photon energy.", "The lowest plasmon is taken as the first energy at which ε₁ rises through zero with an ε₂ under 2, or under 5 if that zero is sharp. The strongest peak of energy loss can lie far higher. Over 8 eV ε₁ often grazes zero, so the plasmon can be many eV wide, and another zero could have counted. Its energy hasn't been tested against measurement."], "structure": {"cell": {"a": 2.865, "c": 21.673}, "sites": [["Zn", "1a", 0, 0, 0], ["Ga", "2g", 0, 0, 0.2238], ["Ga", "2g", 0, 0, 0.4392], ["Ga", "2h", "1/3", "2/3", 0.1073], ["Al", "2h", "1/3", "2/3", 0.3328]], "relaxed_in": "r²SCAN", "starting_structure": "a calculated one from the Alexandria database"}, "values": {"unscreened_plasma_energy_of_free_electrons_eV": 10.67, "least_unscreened_plasma_energy_over_polarisations_eV": 10.61, "polarisation_of_plasmon_and_onset": "none, as they are those of the mean ε", "lowest_plasmon_eV": 14.02, "interband_onset_eV": null, "reflectance_percent": {"450 nm": 95, "550 nm": 94, "633 nm": 95, "650 nm": 95}, "permittivity_at_633_nm": {"ε1": -59, "ε2": 13}, "interband_ε2": {"0.5 eV": 307, "0.75 eV": 138, "1 eV": 74, "1.25 eV": 47, "1.5 eV": 29, "2 eV": 12, "3 eV": 3.1, "5 eV": 0.91}, "plasmonic_quality_−ε1/ε2_at_633_nm": 4.4, "colour_CIELAB": {"L*": 98, "a*": 0, "b*": 0, "C*": 0}, "sunlight_absorbed_by_an_opaque_piece_percent": 5, "daylight_through_a_10_nm_film_percent": 9, "width_of_hyperbolic_range_eV": 0.0, "absorption_of_a_small_sphere_in_water_um2_per_um3": {"400 to 700 nm": 1.4, "700 to 1350 nm": 0.4}, "mean_interband_ε2_from_800_to_2500_nm": 100}, "ground_state": {"method": "r²SCAN", "program": "dft", "energy_above_hull_meV_per_atom": 129, "magnetic_order": "none"}, "notes_on_the_results": {"notes": ["The free electrons' plasma energy is 10.67 eV (10.6 across c and 10.8 along c). With the transitions between bands, the lowest plasmon lies at 14.02 eV, where the mean ε₁ rises through zero and ε₂, with the free electrons' part, is 0.11.", "The mean ε₂ of the transitions between bands is already over 1 at 0.3 eV, the lowest energy that is looked at, so no onset is given. But it falls under 1 higher up. Counting only energies below 5 eV, it stays there longest from 4.69 eV, and that stretch lasts up to 19 eV, as far as is looked. A clear window, in which it stays under 1 just above the plasmon, is looked for only where the plasmon lies under 5 eV.", "The absorption of a small sphere of it in water has no strong, clear peak between 0.5 and 5 eV, but rises to 22 μm² per μm³ by 5 eV. The sphere's plasmon needs ε₁ near −3.5 and a small ε₂."]}, "run_times": {"this_property": ["r²SCAN single point with independent-particle optics (9 atoms, 450 k-points, 100 bands, k·p interpolation between the k-points): 2.3 min on 4 vCPUs (AMD EPYC)."]}}